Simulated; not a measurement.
{"formula": "Ti8Al4C3O", "space_group": "P-3m1", "property": "optical response and colour of a metal", "method": {"name": "r²SCAN", "program": "dft", "known_error": "In our tests on 21 metals, its reflectance near 633 nm missed the measured one by 4 percentage points in the median, but by 19 to 28 in copper, TiN and AuAl₂, and in an earlier test by 38 in VN."}, "notes": ["The spectrum is that of independent particles, without local fields or spin–orbit coupling. The free electrons' damping isn't calculated, but taken as 0.1 eV. The transitions between bands are smeared by 0.1 eV, and their lifetimes, which would smooth peaks and dips, are left out.", "A reflectance is a flat surface's at normal incidence, and the colour is that of its mirror reflection in daylight. They and ε are means over polarisations. The film is free-standing and has that mean ε, and the sunlight is AM1.5G. The sphere is far smaller than the wavelength, and a value for a range is a mean over photon energy.", "The lowest plasmon is taken as the first energy at which ε₁ rises through zero with an ε₂ under 2, or under 5 if that zero is sharp. The strongest peak of energy loss can lie far higher. Over 8 eV ε₁ often grazes zero, so the plasmon can be many eV wide, and another zero could have counted. Its energy hasn't been tested against measurement."], "values": {"unscreened_plasma_energy_of_free_electrons_eV": 3.28, "least_unscreened_plasma_energy_over_polarisations_eV": 1.03, "polarisation_of_plasmon_and_onset": "across c", "lowest_plasmon_eV": 16.6, "interband_onset_eV": null, "reflectance_percent": {"450 nm": 46, "550 nm": 48, "633 nm": 48, "650 nm": 48}, "permittivity_at_633_nm": {"ε1": 4.5, "ε2": 18}, "interband_ε2": {"0.5 eV": 43, "0.75 eV": 36, "1 eV": 29, "1.25 eV": 25, "1.5 eV": 19, "2 eV": 17, "3 eV": 13, "5 eV": 13}, "colour_CIELAB": {"L*": 74, "a*": 0, "b*": 2, "C*": 2}, "sunlight_absorbed_by_an_opaque_piece_percent": 48, "daylight_through_a_10_nm_film_percent": 27, "width_of_hyperbolic_range_eV": 0.0, "absorption_of_a_small_sphere_in_water_um2_per_um3": {"400 to 700 nm": 14, "700 to 1350 nm": 6.1}, "mean_interband_ε2_from_800_to_2500_nm": 30}, "structure": {"cell": {"a": 3.028, "c": 27.436}, "sites": [["Ti", "2d", "1/3", "2/3", 0.042], ["Ti", "2d", "1/3", "2/3", 0.2091], ["Ti", "2d", "1/3", "2/3", 0.5445], ["Ti", "2d", "1/3", "2/3", 0.7067], ["Al", "2d", "1/3", "2/3", 0.3763], ["Al", "2d", "1/3", "2/3", 0.8746], ["C", "1a", 0, 0, 0], ["C", "2c", 0, 0, 0.2509], ["O", "1b", 0, 0, 0.5]], "relaxed_in": "r²SCAN", "starting_structure": "a calculated one, made by putting other elements into a structure from the Materials Project or the Crystallography Open Database and relaxing it with the learned potential PET-OMat"}, "ground_state": {"method": "r²SCAN", "program": "dft", "energy_above_hull_meV_per_atom": 30, "magnetic_order": "none"}, "notes_on_the_results": {"notes": ["The free electrons' plasma energy is 3.28 eV (3.9 across c and 1.0 along c). The plasmon is given for light polarised across c, where the crystal conducts best. That polarisation's ε₁ first rises through zero at 1.61 eV, but with an ε₂ of 16 that is too damped to count as a plasmon. The lowest zero that is sharp, or has little loss, is the plasmon at 16.60 eV.", "Up to 8 eV, the mean ε₂ of the transitions between bands has local peaks of 16 at 4.3 eV and 11 at 6.5 eV. For light polarised across c, the ε₂ of the transitions between bands is already over 1 at 0.3 eV, the lowest energy that is looked at, so no onset is given. A clear window, in which it stays under 1 just above the plasmon, is looked for only where the plasmon lies under 5 eV.", "At 633 nm, depending on the polarisation, it reflects 46% across c and 52% along c, a contrast of 6 points.", "The absorption of a small sphere of it in water has no strong, clear peak between 0.5 and 5 eV, but rises to 43 μm² per μm³ by 5 eV. The sphere's plasmon needs ε₁ near −3.5 and a small ε₂.", "From 0.3 eV, the lowest energy that is looked at, to 1.60 eV, ε₁ is negative for one polarisation and positive for another, and that is the widest of several such stretches. But to count as hyperbolic it has to be larger in size than ε₂ in both, and no such range is 0.05 eV wide. Within that stretch it comes nearest at 0.30 eV, where ε is −109 + 90i across c and 45 + 109i along c."]}, "run_times": {"this_property": ["r²SCAN single point with independent-particle optics (16 atoms, 392 k-points, 174 bands, k·p interpolation between the k-points): 2.6 min on 4 vCPUs (AMD EPYC)."]}}